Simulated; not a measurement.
{"formula": "BaAu3Sn", "space_group": "I4mm", "property": "Mössbauer parameters", "of": {"nucleus": "197Au"}, "method": {"name": "r²SCAN", "program": "dft", "known_error": "Those of linear gold(I) were 11 to 38% too small, and those of square-planar gold(III) up to 1.9 mm/s off, most of all where the measured one is near zero."}, "notes": ["Spin–orbit coupling is left out, which can move the gradients at and beside Au and Sn. In our tests it moved some heavy elements' by next to nothing, and Bi's in Bi₂Se₃ by over half.", "The line was fitted to shifts from −1.47 to +2.45 mm/s, so one outside that range may be further off."], "values": {"sites": {"Au1": {"isomer_shift_mm_per_s": null, "quadrupole_splitting_mm_per_s": -1.18, "Vzz_1e21_V_per_m2": -11.1, "asymmetry": 0, "Vzz_axis": "along c (towards a neighbouring Sn)"}, "Au2": {"isomer_shift_mm_per_s": null, "quadrupole_splitting_mm_per_s": 2.12, "Vzz_1e21_V_per_m2": 19.7, "asymmetry": 0.28, "Vzz_axis": "along c"}}}, "structure": {"cell": {"a": 5.021, "c": 10.157}, "sites": [["Ba", "2a", 0, 0, 0], ["Au", "2a", 0, 0, 0.3735], ["Au", "4b", 0, 0.5, 0.2446], ["Sn", "2a", 0, 0, 0.638]], "relaxed_in": "r²SCAN", "starting_structure": "a guess, made by putting other elements into another crystal's structure, and relaxing or resizing it with learned potentials"}, "ground_state": {"method": "r²SCAN", "program": "dft", "energy_above_hull_meV_per_atom": 15, "magnetic_order": "none"}, "notes_on_the_results": {"notes": ["The parameters are for atoms at rest. Velocities are for the γ ray of 77.3 keV. The splitting has the sign of eQVzz, for the ground level's tabulated quadrupole moment Q of +547 mb (Stone, IAEA, INDC(NDS)-0833, 2021). A site's number counts its element's sites in the structure's order.", "At Au1 the isomer shift comes out as +2.92 mm/s.", "At Au2 the isomer shift comes out as +3.38 mm/s.", "By Löwdin's projections in the DFT code, Au1's d orbitals hold 9.73 electrons, and dxy + dx²−y² − (dxz + dyz)/2 − dz² is +0.03, with z along the axis of Vzz; Au2's d orbitals hold 9.71 electrons, and dxy + dx²−y² − (dxz + dyz)/2 − dz² is −0.02, with z along the axis of Vzz. These counts move charge from anions to cations, so they compare only between sites with like neighbours, and to about 0.03 electron. A positive imbalance makes Vzz more positive, but uneven p orbitals, which aren't counted, often outweigh it.", "The isomer shift is against a source in Pt, from the density at the nucleus by a straight line that is fitted to the measured shifts of 12 sites. It misses those by nearly a fifth of their range, so the shift isn't given as a value."]}, "run_times": {"this_property": ["r²SCAN single point with electric field gradients (5 atoms, 3,200 k-points): 48 s on 4 vCPUs (Intel Xeon).", "r²SCAN single point with electric field gradients on a coarser k-mesh as a check (5 atoms, 1,600 k-points): 53 s on 4 vCPUs (Intel Xeon).", "r²SCAN single point (5 atoms, 800 k-points): 23 s on 4 vCPUs (AMD EPYC).", "Together these used 8.3 vCPU-minutes."]}}